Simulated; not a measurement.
{"molecule": "RuMeCl2", "what": "The cross section and rate for the ionisation of dichloro(methyl)ruthenium by electrons, with its polarisability, in the gas", "formula": "CH3Cl2Ru", "ligands": {"Me": "methyl"}, "about": "Each species is calculated as one molecule in vacuum, in its lowest form found. Molecules are chosen to fill series, and some have never been made.", "series": ["The ions of MMeCl2, in the gas", "The ions of RuCl2X, in the gas", "The ions of RuMe₃₋ₙClₙ, in the gas", "The ions of RuMeClₙ, in the gas"], "method": {"structure": "The lowest form found of the neutral, a quartet, from starts that the learned potential OrbMol-v2 proposed. It was relaxed in ωB97X-D3(BJ), in PySCF.", "cross_section": "The binary-encounter-Bethe (BEB) model of Kim and Rudd (Phys. Rev. A 50, 3954), a formula with no fitted constant, on the binding and kinetic energies of Hartree–Fock orbitals from PySCF 2.15.1. Those are in def2-TZVP. The level with the largest share (60%) of the orbital that ωB97X-D3(BJ)'s ion lacks is moved to ωB97M-V's vertical ionisation energy, as is any that lies above that, and the others keep Hartree–Fock's energies, which are often too deep. The rates depend strongly on those levels, so they're rougher than the peak. It's the total over all the ions that a collision gives, but leaves out excitation followed by autoionisation. Orbitals of like energies are listed together. Atoms beyond Ne have that basis uncontracted, and SBKJC core potentials, after Huo and Kim (Chem. Phys. Lett. 319, 576). Ionisation from those cores is left out.", "on_G₀W₀'s_levels": "The same sum, on ωB97X-D3(BJ)'s orbitals in that basis, with their binding energies from PySCF's G₀W₀ (density-fitted, by analytic continuation), and with no level moved. Each estimates a band of the photoelectron spectrum, without spin–orbit coupling, though beyond about 20 eV a real band often breaks up into satellites. Levels that DFT puts deeper than 40 eV only keep DFT's energies, and are marked so. A level's make-up is Löwdin's, in the free atoms' orbitals. Each spin has levels of its own, which only roughly stand for the ion's multiplets.", "dipole_and_polarisability": "ωB97M-V without its VV10 term, in PySCF, with all electrons in x2c-TZVPPall and diffuse functions. The polarisability is the electronic part alone, from the dipole in small static fields."}, "checks_against_measurements": ["On 1 measured peak cross section of a transition metal's compound, BEB on Hartree–Fock's levels is off by 0.30 Å² (2.0%), but that is too few to judge. BEB on G₀W₀'s levels is off by 9.7%.", "The rates, and the cross sections away from the peak, aren't checked.", "On 23 measured first photoelectron bands of transition metals' compounds (mostly closed shells), G₀W₀ is off by a mean of 0.25 eV (2.6%) and at most 0.7 eV, which passes the limit of 5% that was set beforehand. Their deeper levels aren't checked.", "On 16 measured polarisabilities (of hydrides, halides, three metallocenes and OsO4), ωB97M-V is off by a mean of 0.31 Å³ (3.6%), which passes the limit of 6% that was set beforehand, as do its trends. It had no case like this one, so this counts as unchecked."], "vertical_ionisation_energy_eV": {"ωB97M-V": 9.44, "PBE0-D3(BJ)": 9.16, "r²SCAN-D4": 8.89, "B2GP-PLYP-D3(BJ)": 9.23, "CCSD(T)": 9.26}, "Hartree–Fock_orbitals_[binding_eV,kinetic_eV,electrons]": [[11.5, 35.5, 3], [11.7, 44.5, 1, "moved to the ionisation energy"], [12.2, 23.2, 2], [12.4, 36.8, 1], [12.6, 24.9, 3], [12.6, 31.4, 1], [12.9, 26.2, 1], [13.8, 35.0, 1], [14.3, 61.1, 1], [14.6, 28.7, 1], [15.4, 57.0, 1], [15.6, 48.5, 1], [16.9, 27.4, 2], [17.0, 49.1, 3], [17.9, 47.5, 1], [25.8, 34.0, 1], [27.1, 36.0, 1], [28.6, 15.6, 3], [29.2, 15.7, 1], [58.5, 60.6, 2], [59.5, 60.2, 1], [65.7, 59.9, 2], [67.2, 60.5, 1], [87.0, 37.5, 1], [93.0, 37.2, 1], [306.8, 435.9, 2]], "BEB_cross_section_Å²": {"10 eV": 0.0335, "12 eV": 0.23, "15 eV": 1.75, "20 eV": 4.85, "30 eV": 9.14, "50 eV": 12.7, "70 eV": 13.4, "100 eV": 13.1, "200 eV": 10.5, "500 eV": 6.19, "1000 eV": 3.76}, "its_peak": {"eV": 75, "Å²": 13.5}, "BEB_rate_coefficient_for_Maxwellian_electrons_m³_per_s": {"kT = 2 eV": {"value": 2.5e-16, "with_the_methods'_highest_and_lowest_ionisation_energies": [2.5e-16, 2.8e-16]}, "kT = 3 eV": {"value": 2.3e-15, "with_the_methods'_highest_and_lowest_ionisation_energies": [2.3e-15, 2.5e-15]}, "kT = 5 eV": {"value": 1.7e-14, "with_the_methods'_highest_and_lowest_ionisation_energies": [1.7e-14, 1.7e-14]}, "kT = 10 eV": {"value": 9.1e-14, "with_the_methods'_highest_and_lowest_ionisation_energies": [9.1e-14, 9.2e-14]}}, "on_G₀W₀'s_levels": {"G₀W₀_levels_[binding_eV,kinetic_eV,electrons,make-up]": [[9.5, 63.4, 1, "83% Ru 4d"], [10.2, 47.5, 2, "65% Cl 3p, 34% Ru 4d"], [10.6, 43.1, 1, "38% Ru 4d, 24% Cl 3p"], [10.9, 60.2, 1, "72% Ru 4d"], [11.5, 22.5, 1, "96% Cl 3p"], [11.5, 26.1, 2, "88% Cl 3p"], [11.7, 38.9, 1, "49% C 2p, 27% Ru 4d"], [12.0, 23.5, 1, "95% Cl 3p"], [12.0, 27.7, 3, "84% Cl 3p"], [12.2, 28.5, 1, "80% Cl 3p"], [12.6, 55.7, 1, "68% Ru 4d, 23% C 2p"], [13.3, 39.9, 1, "36% Cl 3p, 33% Ru 4d"], [13.6, 48.5, 1, "67% Ru 4d, 32% Cl 3p"], [13.8, 32.6, 1, "67% Cl 3p, 26% Ru 4d"], [14.6, 39.0, 1, "49% Cl 3p, 38% Ru 4d"], [15.1, 27.1, 2, "56% C 2p, 32% H 1s"], [15.1, 30.2, 1, "49% C 2p, 29% H 1s"], [15.3, 34.0, 1, "39% C 2p, 29% Ru 4d"], [22.8, 35.6, 2, "53% C 2s, 40% H 1s"], [24.4, 15.8, 3, "94% Cl 3s"], [24.9, 15.7, 1, "85% Cl 3s"], [53.7, 60.6, 3, "99% Ru 4p", "DFT's"], [56.0, 60.5, 2, "100% Ru 4p", "DFT's"], [57.1, 60.5, 1, "99% Ru 4p", "DFT's"], [77.4, 37.6, 1, "98% Ru 4s", "DFT's"], [79.7, 37.6, 1, "98% Ru 4s", "DFT's"], [280.3, 435.5, 2, "99% C 1s", "DFT's"]], "BEB_cross_section_Å²": {"10 eV": 0.0227, "12 eV": 0.505, "15 eV": 2.68, "20 eV": 6.53, "30 eV": 11.5, "50 eV": 15.2, "70 eV": 15.9, "100 eV": 15.4, "200 eV": 12.1, "500 eV": 7.07, "1000 eV": 4.28}, "its_peak": {"eV": 71, "Å²": 15.9}, "BEB_rate_coefficient_for_Maxwellian_electrons_m³_per_s": {"kT = 2 eV": 3.9e-16, "kT = 3 eV": 3.4e-15, "kT = 5 eV": 2.3e-14, "kT = 10 eV": 1.2e-13}, "agreement": "Its first level, at 9.50 eV, is 1% above ωB97M-V's vertical ionisation energy without its spin–orbit shift. Its peak is 18% above that on Hartree–Fock's levels, and its rate at kT = 3 eV is 47% above theirs."}, "in_ωB97M-V": {"dipole_moment_D": 1.06, "mean_polarisability_Å³": 12.4}, "atoms_in_ωB97X-D3(BJ)_Å": "Ru 0.000 0.000 0.000; C -1.038 -0.923 -1.479; H -1.475 -0.163 -2.126; H -0.354 -1.563 -2.038; H -1.815 -1.515 -0.995; Cl 1.304 1.203 -1.340; Cl -0.971 -0.901 1.789", "run_times": ["ωB97X-D3(BJ) relaxations of a neutral species, with its vibrations, and its single points in four functionals and with spin–orbit coupling, and its ions at that structure, its Hartree–Fock orbitals and its dipole in small fields, in PySCF (7 atoms): 1,460 s on 4 vCPUs (Intel Xeon).", "ωB97X-D3(BJ) single points of a neutral and its cation, with the neutral's Hartree–Fock orbitals and G0W0 levels, in PySCF (7 atoms): 96 s on 4 vCPUs (Intel Xeon)."]}